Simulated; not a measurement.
{"formula": "BaAlBO4", "space_group": "Cm", "property": "electric field gradients and quadrupole couplings", "method": {"name": "r²SCAN", "program": "dft", "known_error": "In our tests on 74 crystals, 83 quadrupole couplings of various elements lay typically 10% from the measured ones, and within 25% four times in five, though small ones can be far off."}, "notes": ["The gradients are for atoms at rest. Vzz is the tensor's principal value of largest size. A coupling is the size of eQVzz/h, for the isotope's tabulated quadrupole moment Q (Stone, IAEA, INDC(NDS)-0833, 2021). A site's number counts its element's sites in the structure's order.", "The remaining notes are on the crystal's structure and ground state.", "The gap in r²SCAN is typically 20 to 30% too narrow, by our tests."], "structure": {"cell": {"a": 8.806, "b": 5.204, "c": 5.036, "beta": 124.73}, "sites": [["Ba", "2a", 0, 0, 0], ["Al", "2a", 0.4825, 0, 0.4853], ["B", "2a", 0.7306, 0, 0.2335], ["O", "2a", 0.5665, 0, 0.2445], ["O", "2a", 0.6664, 0, 0.8917], ["O", "4b", 0.3439, 0.2695, 0.3984]], "relaxed_in": "r²SCAN", "starting_structure": "a calculated one, made by putting other elements into a structure from the Materials Project or the Crystallography Open Database and relaxing it with the learned potential PET-OMat"}, "values": {"sites": {"Ba": {"Vzz_1e21_V_per_m2": 9.09, "asymmetry": 0.05, "isotope": "137Ba", "quadrupole_coupling_size_MHz": 51.9, "highest_NQR_line_MHz": 26.0}, "Al": {"Vzz_1e21_V_per_m2": 0.25, "asymmetry": 0.7, "Vzz_axis": "along b", "isotope": "27Al", "quadrupole_coupling_size_MHz": 0.899, "highest_NQR_line_MHz": 0.25}, "B": {"Vzz_1e21_V_per_m2": 0.057, "asymmetry": 0.39, "isotope": "11B", "quadrupole_coupling_size_MHz": 0.056, "highest_NQR_line_MHz": 0.029}, "O1": {"Vzz_1e21_V_per_m2": 7.63, "asymmetry": 0.06, "isotope": "17O", "quadrupole_coupling_size_MHz": 4.73, "highest_NQR_line_MHz": 1.42}, "O2": {"Vzz_1e21_V_per_m2": 7.6, "asymmetry": 0.1, "isotope": "17O", "quadrupole_coupling_size_MHz": 4.71, "highest_NQR_line_MHz": 1.41}, "O3": {"Vzz_1e21_V_per_m2": 7.76, "asymmetry": 0.04, "isotope": "17O", "quadrupole_coupling_size_MHz": 4.8, "highest_NQR_line_MHz": 1.44}}}, "ground_state": {"method": "r²SCAN", "program": "dft", "energy_above_hull_meV_per_atom": 26, "magnetic_order": "none"}, "notes_on_the_results": {"notes": ["By Löwdin's projections, Al's p orbital along the axis of Vzz holds 0.42 electrons, and the two across it 0.42 each on average. These counts move charge from anions to cations, so they compare only between sites with like neighbours, and to about 0.03 electron. In our tests an imbalance of under 0.2 electron followed the gradient poorly."]}, "run_times": {"this_property": ["r²SCAN single point with electric field gradients (7 atoms, 384 k-points): 15 s on 4 vCPUs (AMD EPYC).", "r²SCAN single point (7 atoms, 384 k-points): 20 s on 4 vCPUs (AMD EPYC).", "Together these used 2.3 vCPU-minutes."]}}